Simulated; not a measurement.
{"formula": "Pd2NiAl", "space_group": "Fm-3m", "property": "magnetic ground state among collinear orders", "method": {"name": "r²SCAN", "program": "dft", "known_error": "On metals of V to Ni other than oxides and halides in our tests, it told rightly whether a magnet has a net moment or is an antiferromagnet in 82 of 96, made strong magnets' net moments 14% too large on average, and gave moments to 13 of 22 that have no magnetic order. Its competing phases and elements may have used any of our builds. Put on one zero, their energies agreed within 0.13 meV per atom in nine of ten, but about one magnetic run in fifty ended in another state."}, "notes": ["The moments are spins alone, and a site's is that within a sphere whose radius is about 0.4 of its atom's shortest bond.", "Plain r²SCAN's moments in the antiferromagnetic metals that we tested were about right where the measured ones are large, but 1 to 2 μB too high where those are about 2 μB or less. Plain r²SCAN also gives moments, small or large, to many metals that have no magnetic order."], "caution": "Some of these results are doubtful; see the notes after them.", "values": {"magnetic_order": "antiferromagnetic", "kind_of_order_is_decided_in_this_method": false, "net_moment_μB_per_formula_unit": 0.0, "site_moments_μB": {"Ni": [0.3, -0.3]}, "list_of_orders": [{"order": "the ground state's order (spins opposed in half of the Ni–Ni pairs at 4.23 Å)", "energy_meV_per_magnetic_atom": -6.1}, {"order": "parallel spins", "energy_meV_per_magnetic_atom": 0}, {"order": "no moments", "energy_meV_per_magnetic_atom": 0.8}]}, "structure": {"cell": {"a": 5.977}, "sites": [["Pd", "8c", 0.25, 0.25, 0.25], ["Ni", "4a", 0, 0, 0], ["Al", "4b", 0.5, 0.5, 0.5]], "relaxed_in": "r²SCAN", "starting_structure": "a calculated one from the Alexandria database"}, "ground_state": {"method": "r²SCAN", "program": "dft", "energy_above_hull_meV_per_atom": 91}, "notes_on_the_results": {"notes": ["By their coarse meshes of k-points, the list's energies can be several meV off.", "The magnetic order is undecided, since the lowest states are too close to rank with confidence. The values are for one of them. Spins are opposed in half of the Ni–Ni pairs at 4.23 Å and in all at 5.98 Å. The spins form alternating (111) layers, 3.5 Å apart. DFT often gives a metal weak moments that the real one lacks, so this one's may not be real.", "This is the lowest state found from four collinear starts. The list's distances and energies, per Ni, are from rougher runs with fewer k-points, on the structure relaxed from parallel spins. With the full k-points, and relaxed only where that promised a gain, this state lies 1.0 meV per Ni below parallel spins. Relaxing this order promised next to no gain, so its structure is the one to which the parallel start relaxed."]}}